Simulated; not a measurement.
{"formula": "Cr8Fe", "space_group": "I4/mmm", "property": "orbital make-up of the electronic states", "method": {"name": "r²SCAN, with Löwdin's projections of the states", "program": "our DFT code", "known_error": "In our tests on 61 crystals, our DFT code and VASP agreed within 0.05 eV on a centre and 1 point on a share nine times in ten, but another choice of orbitals often changes a share by 10 to 60% of itself, and typically moves a centre by 0.1 eV, or by 0.3 for an early metal's d and 0.7 for a metal's p."}, "notes": ["Our DFT code projects the states on free atoms' orbitals, made orthogonal by Löwdin's method, and our own script averages over energy, so counts and shares are approximate.", "A shell's centre is the mean energy of the middle 80% of its filled states, over all its element's atoms, and its marks are the means around their 10% and 90% points. Its count includes its share of the bonds, so a formally empty shell has one too.", "Energies are from the Fermi level, and states are counted down to −12 eV, or −17 for Cr 3d. A shell may have gaps between its marks, so its centre is a mean and needn't be a level. Weight in a distant band can pull a mark far out, and the centre too.", "Densities of states are of both spins, and are converged to about 5%, except beside narrow peaks and in dips. Those at the Fermi level are averaged over about 0.1 eV, so beside a steep edge they take in its tail.", "The rest of the states lies in shells that aren't named, such as most elements' outer s, or in no orbital, as between the atoms. Most metals' empty p shells aren't projected on, so their neighbours' counts and shares take in part of that weight.", "The remaining notes are on the crystal's structure and ground state.", "r²SCAN puts the magnetic metals Cr, Fe and Co too low in energy beside many of their compounds, so one that has been made can seem unstable, most of all where that element is among its competing phases.", "r²SCAN can give a metal moments that are too large, or that the real one lacks, and can choose the wrong order."], "values": {"filled_shells": {"Cr 3d": {"electrons_per_atom": 5.0, "centre_eV": -2.64, "lower_mark_eV": -4.2, "upper_mark_eV": -1.4}, "Fe 3d": {"electrons_per_atom": 6.7, "centre_eV": -2.53, "lower_mark_eV": -4.1, "upper_mark_eV": -1.1}}, "states_at_the_fermi_level_per_eV_per_atom": 0.13, "mean_states_per_eV_per_atom_in_ranges_from_the_fermi_level": {"−1.5 to 0 eV": 0.53, "−0.3 to 0 eV": 0.096, "0 to 0.3 eV": 0.19, "0 to 1.5 eV": 1.33}, "shares_at_the_fermi_level_percent": {"Fe 3d": 49, "Cr 3d": 28, "the rest": 23}, "states_at_the_fermi_level_per_eV_per_atom_of_its_element": {"Cr 3d": 0.041, "Fe 3d": 0.6}}, "structure": {"cell": {"a": 8.792, "c": 2.95}, "sites": [["Cr", "8h", 0.3348, 0.3348, 0], ["Cr", "8i", 0.3307, 0, 0], ["Fe", "2a", 0, 0, 0]], "relaxed_in": "r²SCAN", "starting_structure": "a calculated one from the Alexandria database"}, "ground_state": {"method": "r²SCAN", "program": "our DFT code", "energy_above_hull_meV_per_atom": 96, "magnetic_order": "antiferromagnetic"}, "notes_on_the_results": {"notes": ["Within 1.5 eV of the Fermi level the density of states, per eV and atom and averaged over about 0.1 eV, is highest (2.25) at +1.30 eV. Within 1.5 eV of the Fermi level it is lowest (0.084) at −0.15 eV."]}, "run_times": {"this_property": ["Our DFT code, r²SCAN single point with density of states, 2 runs (18 atoms, 1,408-point k-mesh for the density of states, spin-polarised): 60 s (192 k-points) and 1.8 min (648 k-points) on 16 vCPUs (AMD EPYC)."]}}